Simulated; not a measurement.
{"formula": "C14H9Cl2NO5", "space_group": "P-1", "property": "electric field gradients and quadrupole couplings", "method": {"name": "r²SCAN+rVV10", "program": "dft", "known_error": "In our tests on 74 crystals, 83 quadrupole couplings of various elements lay typically 10% from the measured ones, and within 25% four times in five, though small ones can be far off."}, "notes": ["The gradients are for atoms at rest. Vzz is the tensor's principal value of largest size. A coupling is the size of eQVzz/h, for the isotope's tabulated quadrupole moment Q (Stone, IAEA, INDC(NDS)-0833, 2021). A site's number counts its element's sites in the structure's order.", "Our tests had no ²H, and no ¹⁴N in a molecule. Where water or a CH₃, NH₃ or NH₄ group turns, a measured coupling is an average, and can be far smaller.", "The remaining notes are on the crystal's structure and ground state.", "In a crystal of molecules, the gap in r²SCAN+rVV10 was typically 35 to 45% narrower than by G₀W₀ in our tests."], "caution": "Some of these results are doubtful; see the notes after them.", "structure": {"cell": {"a": 8.465, "b": 9.695, "c": 10.322, "alpha": 62.66, "beta": 68.4, "gamma": 69.96}, "sites": [["C", "2i", 0.0008, 0.2436, 0.0883], ["C", "2i", 0.0142, 0.5826, 0.7544], ["C", "2i", 0.1335, 0.3016, 0.2225], ["C", "2i", 0.1408, 0.2159, 0.1428], ["C", "2i", 0.1475, 0.645, 0.8822], ["C", "2i", 0.1428, 0.1518, 0.5285], ["C", "2i", 0.1573, 0.5567, 0.8044], ["C", "2i", 0.1561, 0.0884, 0.6751], ["C", "2i", 0.2773, 0.2191, 0.4125], ["C", "2i", 0.3013, 0.092, 0.7054], ["C", "2i", 0.3418, 0.6805, 0.2778], ["C", "2i", 0.4215, 0.2263, 0.443], ["C", "2i", 0.4179, 0.8106, 0.3827], ["C", "2i", 0.4338, 0.1644, 0.59], ["H", "2i", 0.006, 0.1791, 0.0243], ["H", "2i", 0.0309, 0.146, 0.5054], ["H", "2i", 0.0551, 0.0338, 0.7674], ["H", "2i", 0.2577, 0.1288, 0.1228], ["H", "2i", 0.2707, 0.466, 0.7856], ["H", "2i", 0.2461, 0.6322, 0.3819], ["H", "2i", 0.2803, 0.7895, 0.1996], ["H", "2i", 0.4086, 0.594, 0.2253], ["H", "2i", 0.4784, 0.7171, 0.6494], ["O", "2i", 0.1875, 0.9759, 0.9606], ["O", "2i", 0.2666, 0.8633, 0.4298], ["O", "2i", 0.2798, 0.2806, 0.2643], ["O", "2i", 0.4611, 0.9821, 0.8802], ["O", "2i", 0.4753, 0.7116, 0.3105], ["N", "2i", 0.3175, 0.0126, 0.8587], ["Cl", "2i", 0.0192, 0.4638, 0.6693], ["Cl", "2i", 0.3243, 0.6131, 0.9467]], "relaxed_in": "r²SCAN+rVV10", "starting_structure": "a measured one from the Crystallography Open Database"}, "values": {"sites": {"C1": {"Vzz_1e21_V_per_m2": 2.65, "asymmetry": 0.3}, "C2": {"Vzz_1e21_V_per_m2": -2.99, "asymmetry": 0.94}, "C3": {"Vzz_1e21_V_per_m2": -3.01, "asymmetry": 0.98}, "C4": {"Vzz_1e21_V_per_m2": 2.79, "asymmetry": 0.26}, "C5": {"Vzz_1e21_V_per_m2": -3.39, "asymmetry": 0.72}, "C6": {"Vzz_1e21_V_per_m2": 2.47, "asymmetry": 0.36}, "C7": {"Vzz_1e21_V_per_m2": 2.08, "asymmetry": 0.29}, "C8": {"Vzz_1e21_V_per_m2": 3.43, "asymmetry": 0.27}, "C9": {"Vzz_1e21_V_per_m2": -3.95, "asymmetry": 0.05}, "C10": {"Vzz_1e21_V_per_m2": 2.6, "asymmetry": 0.84}, "C11": {"Vzz_1e21_V_per_m2": 5.15, "asymmetry": 0.04}, "C12": {"Vzz_1e21_V_per_m2": 2.12, "asymmetry": 0.21}, "C13": {"Vzz_1e21_V_per_m2": 3.19, "asymmetry": 0.93}, "C14": {"Vzz_1e21_V_per_m2": 2.36, "asymmetry": 0.46}, "H1": {"Vzz_1e21_V_per_m2": 2.79, "asymmetry": 0.05, "isotope": "2H", "quadrupole_coupling_size_MHz": 0.193, "highest_NQR_line_MHz": 0.147}, "H2": {"Vzz_1e21_V_per_m2": 2.77, "asymmetry": 0.08, "isotope": "2H", "quadrupole_coupling_size_MHz": 0.192, "highest_NQR_line_MHz": 0.147}, "H3": {"Vzz_1e21_V_per_m2": 2.87, "asymmetry": 0.04, "isotope": "2H", "quadrupole_coupling_size_MHz": 0.198, "highest_NQR_line_MHz": 0.151}, "H4": {"Vzz_1e21_V_per_m2": 2.82, "asymmetry": 0.06, "isotope": "2H", "quadrupole_coupling_size_MHz": 0.195, "highest_NQR_line_MHz": 0.149}, "H5": {"Vzz_1e21_V_per_m2": 2.82, "asymmetry": 0.08, "isotope": "2H", "quadrupole_coupling_size_MHz": 0.195, "highest_NQR_line_MHz": 0.15}, "H6": {"Vzz_1e21_V_per_m2": 2.74, "asymmetry": 0.1, "isotope": "2H", "quadrupole_coupling_size_MHz": 0.189, "highest_NQR_line_MHz": 0.147}, "H7": {"Vzz_1e21_V_per_m2": 2.68, "asymmetry": 0.09, "isotope": "2H", "quadrupole_coupling_size_MHz": 0.185, "highest_NQR_line_MHz": 0.143}, "H8": {"Vzz_1e21_V_per_m2": 2.79, "asymmetry": 0.09, "isotope": "2H", "quadrupole_coupling_size_MHz": 0.192, "highest_NQR_line_MHz": 0.149}, "H9": {"Vzz_1e21_V_per_m2": 2.86, "asymmetry": 0.07, "isotope": "2H", "quadrupole_coupling_size_MHz": 0.198, "highest_NQR_line_MHz": 0.152}, "O1": {"Vzz_1e21_V_per_m2": -21.8, "asymmetry": 0.74, "isotope": "17O", "quadrupole_coupling_size_MHz": 13.5, "highest_NQR_line_MHz": 3.72}, "O2": {"Vzz_1e21_V_per_m2": -14.8, "asymmetry": 0.04, "isotope": "17O", "quadrupole_coupling_size_MHz": 9.18, "highest_NQR_line_MHz": 2.75}, "O3": {"Vzz_1e21_V_per_m2": 17.6, "asymmetry": 0.64, "isotope": "17O", "quadrupole_coupling_size_MHz": 10.9, "highest_NQR_line_MHz": 3.07}, "O4": {"Vzz_1e21_V_per_m2": -21.7, "asymmetry": 0.71, "isotope": "17O", "quadrupole_coupling_size_MHz": 13.4, "highest_NQR_line_MHz": 3.72}, "O5": {"Vzz_1e21_V_per_m2": 15.4, "asymmetry": 0.43, "isotope": "17O", "quadrupole_coupling_size_MHz": 9.56, "highest_NQR_line_MHz": 2.77}, "N": {"Vzz_1e21_V_per_m2": -2.19, "asymmetry": 0.25, "isotope": "14N", "quadrupole_coupling_size_MHz": 1.08, "highest_NQR_line_MHz": 0.881}, "Cl1": {"Vzz_1e21_V_per_m2": 35.8, "asymmetry": 0.14, "Vzz_axis": "towards a neighbouring C", "isotope": "35Cl", "quadrupole_coupling_size_MHz": 70.7, "highest_NQR_line_MHz": 35.5}, "Cl2": {"Vzz_1e21_V_per_m2": 35.2, "asymmetry": 0.1, "Vzz_axis": "towards a neighbouring C", "isotope": "35Cl", "quadrupole_coupling_size_MHz": 69.5, "highest_NQR_line_MHz": 34.8}}}, "ground_state": {"method": "r²SCAN+rVV10", "program": "dft", "energy_above_hull_meV_per_atom": 394, "magnetic_order": "none"}, "notes_on_the_results": {"notes": ["By Löwdin's projections, Cl1's p orbital along the axis of Vzz holds 1.26 electrons, and the two across it 1.93 each on average; Cl2's p orbital along the axis of Vzz holds 1.27 electrons, and the two across it 1.93 each on average. These counts move charge from anions to cations, so they compare only between sites with like neighbours, and to about 0.03 electron. In our tests such counts followed large changes of a gradient, but not always those of about 10%.", "Where the asymmetry is near 1, Vzz's sign and axis say little.", "The remaining notes are on the crystal's structure and ground state.", "Its volume ends 5% smaller than in the measured structure from which it began. The calculation leaves out thermal and zero-point expansion."]}, "run_times": {"this_property": ["r²SCAN+rVV10 single point with electric field gradients (62 atoms, 64 k-points): 28 s on 16 vCPUs (AMD EPYC).", "r²SCAN+rVV10 single point (62 atoms, 64 k-points): 37 s on 16 vCPUs (AMD EPYC).", "Together these used 17 vCPU-minutes."]}}